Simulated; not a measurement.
{"formula": "Mg2RuH6", "space_group": "Fm-3m", "property": "electronic permittivity and Born charges", "method": {"name": "HSE06 perturbation theory, with the ions held, on the structure from r²SCAN", "program": "dft", "known_error": "In our tests of HSE06 on 19 crystals without moments, the electronic permittivity was typically 2% from the measured one, and at worst 35% too low."}, "notes": ["The indices and the reflectance, at normal incidence, hold well below the gap and above the vibrations, and the polarisability is by Clausius and Mossotti's relation.", "Tensors have x along a and y in the plane of a and b, and a Born tensor is that of the atom at its site's listed position, with a row for each direction of the field.", "The remaining notes are on the crystal's structure and ground state.", "The gap in r²SCAN is typically 20 to 30% too narrow, by our tests."], "caution": "Some of these results are doubtful; see the notes after them.", "structure": {"cell": {"a": 6.605}, "sites": [["Mg", "8c", 0.25, 0.25, 0.25], ["Ru", "4a", 0, 0, 0], ["H", "24e", 0.2526, 0, 0]], "relaxed_in": "r²SCAN", "starting_structure": "a calculated one from the Materials Project"}, "values": {"electronic_permittivity": 4.75, "refractive_index": 2.18, "principal_refractive_indices": [2.178, 2.178, 2.178], "birefringence": 0.0, "reflectance_below_the_gap": 0.137, "electronic_polarisability_Å3_per_formula_unit": 9.55, "electronic_permittivity_tensor": [[4.75, 0, 0], [0, 4.75, 0], [0, 0, 4.75]], "born_charges_e": [{"site": "Mg", "mean": 2.18}, {"site": "Ru", "mean": -3.25}, {"site": "H", "mean": -0.18, "tensor": [[-0.74, 0, 0], [0, 0.1, 0], [0, 0, 0.1]]}]}, "ground_state": {"method": "r²SCAN", "program": "dft", "energy_above_hull_meV_per_atom": 0, "magnetic_order": "none"}, "notes_on_the_results": {"notes": ["The structure's stability wasn't tested in HSE06. In r²SCAN a vibration at Γ is imaginary, at 212i cm⁻¹."]}, "run_times": {"this_property": ["HSE06 single point (9 atoms, 3×3×3 k-mesh): 5 s on 16 vCPUs (AMD EPYC).", "HSE06 DFPT permittivity and Born charges with their ground state (9 atoms, 3×3×3 k-mesh, further k-points of its own for the field's response): 11 s on 16 vCPUs (AMD EPYC).", "Together these used 4.3 vCPU-minutes."]}}